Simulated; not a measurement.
{"formula": "Na2TlBiI6", "space_group": "R3", "property": "Bader charges", "method": {"name": "r²SCAN+rVV10, with Bader's analysis of the density", "program": "our DFT code", "known_error": "In our tests on over 100 crystals, our DFT code's and VASP's mean charges of an element differed by 0.01 e in the median, and by about 0.3 e at most, in perchlorates, where our DFT code's match a calculation with all the electrons."}, "notes": ["A Bader charge is not an oxidation state: in a salt it's usually smaller, and in an alloy it also counts how the atoms share the space.", "Our own script averages the atoms' charges, and gives any maximum of the density on a bond between two like atoms of a non-metal or metalloid to those atoms.", "The values leave out spin–orbit coupling.", "The remaining notes are on the crystal's structure and ground state.", "Without spin–orbit coupling, the gap in r²SCAN+rVV10 of a compound of Pb, Bi or Po can be far wider than the real one, as it is in PbTe and Bi₂Te₃.", "With spin–orbit coupling a gap in r²SCAN+rVV10 is usually too narrow, so it needn't be nearer the real one than the gap without."], "values": {"mean_charges_e": {"Na": 0.87, "Tl": 0.6, "Bi": 1.22, "I": -0.59}, "mean_basin_volumes_Å3": {"Na": 10.2, "Tl": 33.2, "Bi": 24.8, "I": 53.6}}, "structure": {"cell": {"a": 7.982, "c": 22.12}, "sites": [["Na", "3a", 0, 0, 0], ["Na", "3a", 0, 0, 0.4859], ["Tl", "3a", 0, 0, 0.1836], ["Bi", "3a", 0, 0, 0.6709], ["I", "9b", 0.0033, 0.3423, 0.4135], ["I", "9b", 0.0122, 0.6268, 0.2514]], "relaxed_in": "r²SCAN+rVV10", "starting_structure": "a calculated one from the Alexandria database"}, "ground_state": {"method": "r²SCAN+rVV10", "program": "our DFT code", "energy_above_hull_meV_per_atom": 36, "magnetic_order": "none"}, "run_times": {"this_property": ["Our DFT code, r²SCAN+rVV10 single point with Bader charges (10 atoms, 100 k-points): 56 s on 4 vCPUs (Intel Xeon)."]}}